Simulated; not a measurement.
{"formula": "ScZr2Ag", "space_group": "Pmma", "property": "Bader charges", "method": {"name": "r²SCAN, with Bader's analysis of an all-electron density by linearised augmented plane waves (LAPW), on the structure that was relaxed by PAW", "program": "The DFT code, after a first analysis in the DFT code", "known_error": "LAPW is used since a first analysis by PAW showed a very flat density between the atoms. There a small change of the density can create, remove or multiply the electrons outside the atoms, and the DFT code warns that even a small error or strain can change an atom's charge by over 1 e. We give no figure for LAPW's own error, and these values are for one functional, one volume and one k-mesh, and for its default basis. A larger basis can still change or remove a faint maximum."}, "notes": ["Sites are numbered by element in the order of the structure's list, and are given only where an element's atoms differ by 0.05 e or more.", "A Bader charge is not an oxidation state: in a salt it's usually smaller, and in an alloy it also counts how the atoms share the space.", "Our own script averages the atoms' charges, and gives any maximum of the density on a bond between two like atoms of a non-metal or metalloid to those atoms.", "Electrons between the atoms, as in an electride, count as an atom's unless the density has a maximum there."], "values": {"mean_charges_e": {"Sc": 1.41, "Zr": 0.02, "Ag": -1.42}, "charges_of_unlike_sites_e": {"Zr1": 0.15, "Zr2": -0.1}, "mean_basin_volumes_Å3": {"Sc": 13.1, "Zr": 23.4, "Ag": 27.2}, "electrons_outside_the_atoms_per_formula_unit": 0.04}, "structure": {"cell": {"a": 5.032, "b": 3.274, "c": 10.588}, "sites": [["Sc", "2e", 0.25, 0, 0.1372], ["Zr", "2e", 0.25, 0, 0.6684], ["Zr", "2f", 0.25, 0.5, 0.4069], ["Ag", "2f", 0.25, 0.5, 0.9045]], "relaxed_in": "r²SCAN", "starting_structure": "a calculated one from the Alexandria database"}, "ground_state": {"method": "r²SCAN", "program": "dft", "energy_above_hull_meV_per_atom": 44, "magnetic_order": "none"}, "notes_on_the_results": {"notes": ["The density has maxima away from the nuclei, whose 0.04 electrons per formula unit belong to no atom.", "Those maxima are faint: on the way to a nearby nucleus the density falls by at most 0.0034%. The charges of a formula unit's atoms add up to the electrons outside the atoms, and so depend on them too.", "A run by PAW on the same build, with a cutoff of 700 eV, has 0.04 electrons per formula unit outside the atoms, and the same charges within 0.01 e."]}, "run_times": {"this_property": ["r²SCAN single point with Bader charges (8 atoms, 520 k-points): 53 s on 4 vCPUs (AMD EPYC).", "r²SCAN all-electron LAPW single point with Bader charges (8 atoms, 520 k-points): 4.7 min on 4 vCPUs (Intel Xeon).", "r²SCAN single point with Bader charges (8 atoms, 520 k-points, 700 eV cutoff): 27 s on 4 vCPUs (Intel Xeon).", "Together these used 24 vCPU-minutes."]}}